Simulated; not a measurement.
{"formula": "La4CoInBi", "space_group": "Cmcm", "property": "magnetic ground state among collinear orders", "method": {"name": "r²SCAN", "program": "dft", "known_error": "On metals of V to Ni other than oxides and halides in our tests, it told rightly whether a magnet has a net moment or is an antiferromagnet in 82 of 96, made strong magnets' net moments 14% too large on average, and gave moments to 13 of 22 that have no magnetic order. Its competing phases and elements may have used any of our builds. Put on one zero, their energies agreed within 0.13 meV per atom in nine of ten, but about one magnetic run in fifty ended in another state."}, "notes": ["The values leave out spin–orbit coupling.", "r²SCAN puts the magnetic metals Cr, Fe and Co too low in energy beside many of their compounds, so one that has been made can seem unstable, most of all where that element is among its competing phases."], "structure": {"cell": {"a": 7.122, "b": 17.791, "c": 7.107}, "sites": [["La", "4c", 0, 0.0743, 0.25], ["La", "4c", 0, 0.4208, 0.25], ["La", "8d", 0.25, 0.25, 0], ["Co", "4c", 0, 0.2489, 0.25], ["In", "4c", 0, 0.8893, 0.25], ["Bi", "4c", 0, 0.6078, 0.25]], "relaxed_in": "r²SCAN", "starting_structure": "a calculated one from the Alexandria database"}, "values": {"magnetic_order": "none", "kind_of_order_is_decided_in_this_method": true, "net_moment_μB_per_formula_unit": 0.0}, "ground_state": {"method": "r²SCAN", "program": "dft", "energy_above_hull_meV_per_atom": 44}, "notes_on_the_results": {"notes": ["No lower state came from starting with parallel spins."]}}